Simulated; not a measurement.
{"step": "H in the O vacancy + H on a nearby anion → the vacancy + H₂, in a cell of charge +2", "site": "a vacancy of O", "place": "7.3 Å into the bixbyite In₂O₃ from interface 1, bixbyite In₂O₃(001) under amorphous Al₂O₃", "stack": "amorphous Al₂O₃ on bixbyite In₂O₃(001)", "series": ["the reactions of one O vacancy (at O53, a vacancy of O) in a stack of amorphous Al₂O₃ on bixbyite In₂O₃(001), by the reagent", "the step H in the O vacancy + H on a nearby anion → the vacancy + H₂, in a cell of charge +2, at the O vacancy of bixbyite In₂O₃ in a stack of amorphous Al₂O₃ on bixbyite In₂O₃(001), by its depth at interface 1, bixbyite In₂O₃(001) under amorphous Al₂O₃"], "model": "The clean cell has 230 atoms and is 10.2 × 10.2 Å in the plane. It repeats 15 Å of bixbyite In₂O₃ and 12 Å of amorphous Al₂O₃, with no vacuum. The periodic stack has 15 Å of bixbyite In₂O₃(001), at its own lattice, and 12 Å of amorphous Al₂O₃, with two abrupt interfaces and no hydrogen. The glass was melted and quenched between the crystal's faces, with springs to keep the crystal whole, on the learned potential NEP89, and then annealed on the learned potential PET-MAD, while a restraint kept the layers from polarising along the normal. This one was chosen from 8 that r²SCAN relaxed, by their energies, gaps, built-in fields and odd coordinations. r²SCAN aged it by keeping whichever of 140 local disturbances lowered it, and relaxed its atoms and its period. It is one model of many possible local structures. The disorder of so small a cell leaves a built-in field of about 0.5 V/nm in the film, in HSE06, which shifts its levels with depth.", "method": "Plane-wave PAW DFT in our DFT code, with waves that fade out about a cutoff of 510 eV and end at 561, the one k-point (¼, ¼, ¼) and 0.01 eV of Gaussian smearing. A model of springs sketched routes for this step, with its possible partners and the sides from which they meet. A learned potential followed those, and proposed 4 routes. The meta-GGA r²SCAN took a single point at each one's top, and relaxed the ends of each, with all atoms free in a fixed lattice. It ran a climbing-image nudged elastic band of five inner images on 1 of them. The screened hybrid HSE06 then relaxed that route's ends and band again. The values in the double range-separated hybrid HISS are single points on HSE06's structures. A charge's periodic images are removed by this study's own solution of Komsa and Pasquarello's model for layered dielectrics. A band edge is the bulk's in the same functional, lined up by the potential in its layer. Every functional's start, top and end were solved with a search for lower electronic states. This is one step at one site of one model, and another mechanism can be lower. The energies have no vibrations, tunnelling or temperature.", "known_errors": "Against 10 measured activation energies of H₂'s reaction with dangling bonds and of the H's loss, with zero-point terms, HSE06 was 0.35 eV off on average (16% of their size). That missed our marks, but beat predicting no change between like cases. The others' mean misses were: HISS 0.36 eV (17%), r²SCAN 0.39 eV (18%). At the Si and Ge of a channel, its barriers counted from H₂ in the gas were on average 0.33 eV too low (21%), and its energies to free an H atom 0.48 eV too high (18%). Some of the measured barriers count from H₂ dissolved in the oxide, which could move that first error by 0.1 eV (6%) either way. Those are all in Si, SiGe, SiC or SiO₂, and no other material's, passivant's or step's energy was checked. In 162 cases drawn at random, a wider search from another seed found a top over 0.1 eV lower in r²SCAN for 11, by up to 1.05 eV (65% of its barrier). In 124 cases, VASP's r²SCAN barrier on the same structures differed by 0.01 eV on average (0.9%).", "notes": ["In HSE06 and r²SCAN an atom over 5 Å away moves by over 0.4 Å between the ends, so the energies may include a change in the stack itself.", "In r²SCAN the program warned that an end may lie above its minimum, which would make the barrier from it too low.", "The two paths differ in whether In3–O212 changes, so some of the functionals' spread may come from that."], "conventions": "The reaction energy is the end's less the start's. Each is this route's own local minimum, with the reactants or the products side by side, and their lowest form can lie well under it. Atoms keep their numbers in the clean stack, but for added ones and the site's own H, which follow those, and z runs across the layers. Each near atom is given in one periodic image, so a bond may cross the cell's edge. An IAO charge is an atom's charge in our DFT code's intrinsic atomic orbitals. This thin cell's gap is wider than the bulk's, so it can hold a carrier on atoms that it would leave in a thick layer.", "bonds_in_HSE06": {"broken": ["In27–H231", "O68–H232", "Al128–O204", "Al133–O196"], "formed": ["In34–O68", "Al133–O230", "Al139–O204", "H231–H232"]}, "barrier_eV": {"HSE06": 0.8, "HISS": 0.84, "r²SCAN": 0.63}, "reverse_barrier_eV": {"HSE06": 0.07, "HISS": 0.12, "r²SCAN": 0.06}, "reaction_energy_eV": {"HSE06": 0.73, "HISS": 0.72, "r²SCAN": 0.57}, "agreement_of_the_functionals": {"spread_of_the_barrier": "0.21 eV, or 26% of HSE06's barrier", "all_give_the_reaction_energy_one_sign": true}, "paths": {"HSE06": {"distance_along_it_angstrom": [0.0, 0.55, 1.01, 1.4, 1.86, 2.34, 2.83], "uncorrected_energy_eV": [0.0, 0.03, 0.05, 0.05, 0.2, 0.81, 0.73], "lengths_angstrom": {"In19–H231": [2.43, 2.44, 2.43, 2.43, 2.61, 2.83, 2.61], "In26–H231": [2.5, 2.48, 2.48, 2.41, 2.28, 2.39, 2.45], "In27–H231": [2.06, 2.09, 2.08, 2.13, 2.4, 2.41, 2.42], "In34–O68": [2.71, 2.74, 2.73, 2.73, 2.75, 2.55, 2.33], "O68–H232": [0.97, 0.97, 0.97, 0.97, 0.99, 1.44, 1.96], "Al128–O204": [2.01, 2.16, 2.55, 2.74, 2.76, 2.76, 2.77], "Al133–O196": [2.16, 2.56, 2.72, 2.87, 2.88, 2.89, 2.89], "Al133–O230": [2.88, 2.56, 2.41, 2.23, 2.2, 2.2, 2.2], "Al139–O204": [2.46, 2.28, 2.08, 2.02, 2.02, 2.01, 2.01], "H231–H232": [1.84, 1.81, 1.82, 1.77, 1.41, 0.88, 0.77]}}, "r²SCAN": {"distance_along_it_angstrom": [0.0, 0.5, 0.99, 1.35, 1.91, 2.39, 2.88], "uncorrected_energy_eV": [0.0, 0.01, -0.01, -0.02, 0.14, 0.64, 0.57], "lengths_angstrom": {"In3–O212": [2.85, 2.73, 2.58, 2.49, 2.48, 2.48, 2.47], "In19–H231": [2.44, 2.44, 2.44, 2.44, 2.63, 2.84, 2.61], "In26–H231": [2.5, 2.51, 2.47, 2.48, 2.29, 2.38, 2.45], "In27–H231": [2.06, 2.05, 2.06, 2.06, 2.35, 2.4, 2.41], "In34–O68": [2.7, 2.69, 2.68, 2.68, 2.74, 2.54, 2.33], "O68–H232": [0.97, 0.97, 0.97, 0.97, 1.0, 1.45, 1.97], "Al128–O204": [2.04, 2.22, 2.64, 2.8, 2.81, 2.81, 2.81], "Al133–O196": [2.21, 2.57, 2.72, 2.89, 2.91, 2.91, 2.92], "Al133–O230": [2.85, 2.57, 2.43, 2.22, 2.18, 2.18, 2.17], "Al139–O204": [2.41, 2.23, 2.05, 2.0, 2.0, 2.0, 2.0], "H231–H232": [1.86, 1.87, 1.86, 1.85, 1.39, 0.88, 0.77]}}}, "hydrogen's_vibrations_in_r²SCAN": {"moving_atoms_with_all_others_held": ["H231", "H232"], "harmonic_modes_per_cm": {"start": [520, 682, 807, 898, 1032, 3510], "top": ["311i", 368, 672, 1147, 1349, 2339], "end": [307, 418, 694, 716, 860, 3887]}, "zero_point_energy_to_add_eV": {"barrier": {"H": -0.098, "D": -0.069}, "reverse_barrier": {"H": -0.062, "D": -0.044}, "reaction_energy": {"H": -0.035, "D": -0.025}}}, "rates": {"about": "Estimates as (kT/h) exp(−barrier/kT), with any zero-point term above, and with no entropy or tunnelling. They are for atoms that already lie as at that end, so the supply of a reactant isn't in them. A barrier under 0.15 eV has none, nor has a path with no top between its ends, or an end that is held or that lies over a dip. The isotope ratio is from the harmonic partition functions of the modes above. An error of 0.1 eV is a factor of 18 at 125 °C, and of 6 at 400 °C.", "forward at 125 °C": {"log10_per_second": {"HSE06": 4.0, "HISS": 3.5, "r²SCAN": 6.2}, "spread_in_decades": 2.7, "rate_over_that_with_D_for_every_moving_H": 2.5}, "forward at 400 °C": {"log10_per_second": {"HSE06": 7.9, "HISS": 7.6, "r²SCAN": 9.2}, "spread_in_decades": 1.6, "rate_over_that_with_D_for_every_moving_H": 1.9}}, "electrons_in_HSE06": {"gap of bixbyite In₂O₃, eV": 2.6, "start": {"iao_charges": {"H231": -0.26, "H232": 0.37, "In27": 1.15, "In22": 1.18, "In26": 1.19, "In19": 1.2, "O68": -0.74}, "localised orbitals over the valence edge of bixbyite In₂O₃": [{"eV": 5.28, "spin": "both", "filling": 0.0, "largest_shares": {"H231": 0.06, "In22": 0.06, "In27": 0.04, "O50": 0.03}}]}, "top": {"iao_charges": {"H231": -0.15, "H232": 0.19, "In27": 1.22, "In22": 1.21, "In26": 1.21, "In19": 1.21, "O68": -0.81}, "localised orbitals over the valence edge of bixbyite In₂O₃": [{"eV": 5.62, "spin": "both", "filling": 0.0, "largest_shares": {"In26": 0.06, "H231": 0.05, "In27": 0.04, "O60": 0.03}}]}, "end": {"iao_charges": {"H231": -0.03, "H232": 0.12, "In27": 1.21, "In22": 1.21, "In26": 1.21, "In19": 1.2, "O68": -0.83}}}, "ends_in_HSE06": {"start": [{"atom": "H231", "bonds_angstrom": {"In27": 2.063}}, {"atom": "H232", "bonds_angstrom": {"O68": 0.967}}, {"atom": "In27", "bonds_angstrom": {"H231": 2.063, "O71": 2.142, "O50": 2.146, "O84": 2.158, "O57": 2.166, "O68": 2.202}}, {"atom": "In22", "bonds_angstrom": {"O77": 2.105, "O75": 2.121, "O63": 2.157, "O58": 2.165, "O52": 2.192}}, {"atom": "In26", "bonds_angstrom": {"O70": 2.11, "O69": 2.124, "O54": 2.131, "O60": 2.169, "O58": 2.185}}, {"atom": "In19", "bonds_angstrom": {"O61": 2.076, "O60": 2.116, "O75": 2.13, "O50": 2.164, "O78": 2.199}}, {"atom": "O68", "bonds_angstrom": {"H232": 0.967, "In27": 2.202, "In37": 2.331, "In32": 2.339}, "bond_angles_degrees": [88.0, 90.8, 93.4, 98.7, 130.0, 131.2]}], "end": [{"atom": "H231", "bonds_angstrom": {"H232": 0.769}}, {"atom": "H232", "bonds_angstrom": {"H231": 0.769}}, {"atom": "In27", "bonds_angstrom": {"O71": 2.08, "O68": 2.115, "O50": 2.135, "O84": 2.144, "O57": 2.179}}, {"atom": "In22", "bonds_angstrom": {"O77": 2.063, "O75": 2.095, "O52": 2.161, "O58": 2.169, "O63": 2.17}}, {"atom": "In26", "bonds_angstrom": {"O69": 2.085, "O54": 2.092, "O70": 2.093, "O60": 2.164, "O58": 2.218}}, {"atom": "In19", "bonds_angstrom": {"O61": 2.05, "O60": 2.114, "O75": 2.117, "O50": 2.146, "O78": 2.188}}, {"atom": "O68", "bonds_angstrom": {"In27": 2.115, "In37": 2.236, "In32": 2.294, "In34": 2.329}, "bond_angles_degrees": [92.9, 94.7, 96.2, 98.2, 128.9, 130.8]}]}, "near_atoms_in_HSE06_angstrom": {"start": {"H232": [-0.34, -0.33, 0.44], "H231": [0.44, 0.68, -0.9], "O68": [0.19, -0.93, 0.99], "In27": [2.05, -0.15, 0.09], "O69": [-1.93, 1.24, 1.34], "O52": [-1.94, -1.57, -1.06], "In26": [-1.09, 2.51, -0.13], "In22": [-1.04, -0.19, -2.5], "In37": [-1.05, -0.2, 2.82], "In32": [-1.08, -2.81, 0.42], "O58": [-2.29, 1.2, -1.4], "In30": [-3.18, -0.17, 0.13], "O81": [-2.38, -1.52, 1.72], "O50": [3.09, 1.29, -1.11], "O57": [2.71, -1.5, -1.47], "O84": [2.72, 1.19, 1.64], "In19": [1.62, 2.1, -2.48], "O60": [0.42, 3.45, -1.39], "O63": [0.44, -1.53, -3.32], "O86": [0.45, 1.16, 3.51], "O75": [0.04, 1.25, -3.63], "O70": [-0.04, 3.59, 1.34], "O71": [3.02, -1.61, 1.32], "In34": [1.57, -2.4, 2.8], "O83": [0.4, -3.74, 1.68], "O97": [-0.01, -1.58, 4.13], "O77": [-2.33, -1.21, -3.82], "O54": [-2.36, 3.98, -1.0], "O78": [2.82, 0.84, -3.83], "In25": [4.08, -2.71, -0.22], "In33": [4.12, -0.16, 2.68], "O61": [2.68, 3.61, -3.43], "Al139": [-1.31, 1.98, -10.05], "Al133": [-0.28, 3.33, 10.78], "O230": [2.57, 3.71, 10.78], "O204": [-1.14, 1.79, -12.5], "O196": [-1.75, 1.99, 11.63], "Al128": [-1.97, 3.28, 13.02]}, "top, those over 0.1 Å from the start": {"H232": [0.0, 0.0, 0.0], "H231": [0.09, 0.57, -0.66], "O68": [0.32, -0.95, 1.04], "In27": [2.17, -0.25, 0.23], "In22": [-1.12, -0.24, -2.56], "In37": [-0.97, -0.16, 2.72], "In32": [-1.0, -2.73, 0.42], "O50": [2.95, 1.23, -1.06], "O71": [3.18, -1.67, 1.38], "Al139": [-1.24, 1.88, -10.16], "Al133": [0.13, 3.53, 10.7], "O230": [2.33, 3.64, 10.62], "O204": [-0.84, 1.58, -12.12], "O196": [-1.82, 1.85, 12.0], "Al128": [-2.08, 3.43, 12.83]}, "end, those over 0.1 Å from the start": {"H232": [-0.02, 0.22, -0.25], "H231": [0.22, 0.7, -0.8], "O68": [0.4, -1.05, 1.18], "In27": [2.15, -0.28, 0.28], "In26": [-1.18, 2.58, -0.09], "In22": [-1.16, -0.24, -2.6], "In37": [-0.95, -0.18, 2.73], "In32": [-0.98, -2.73, 0.44], "O50": [2.92, 1.22, -1.04], "O71": [3.24, -1.67, 1.38], "O77": [-2.39, -1.29, -3.88], "Al139": [-1.24, 1.88, -10.16], "Al133": [0.13, 3.53, 10.69], "O230": [2.33, 3.64, 10.62], "O204": [-0.84, 1.58, -12.11], "O196": [-1.82, 1.85, 12.01], "Al128": [-2.08, 3.43, 12.83]}}, "in_a_second_code_eV": {"about": "r²SCAN single points on the same structures, over the start and uncorrected.", "VASP 6.6.1": {"top": 0.64, "end": 0.57}, "our DFT code": {"top": 0.64, "end": 0.57}}, "run_times": ["r²SCAN relaxation in our DFT code (230 atoms): 73 s on 16 vCPUs (AMD EPYC).", "r²SCAN single point with a search for lower states in our DFT code, 4 runs (230 to 231 atoms): 94 to 309 s each on 16 vCPUs (AMD EPYC, Intel Xeon).", "searches for saddles and their ends with a learned potential, and not DFT (231 atoms): 32 s on one shared H100.", "r²SCAN single point in our DFT code, 4 runs (231 atoms): 32 to 68 s each on 16 vCPUs (AMD EPYC, Intel Xeon).", "r²SCAN relaxation of a reaction's end in our DFT code, 8 runs (231 atoms): 53 to 143 s each on 16 vCPUs (AMD EPYC, Intel Xeon).", "r²SCAN elastic band in our DFT code (231 atoms): 737 s on 16 vCPUs (AMD EPYC).", "HSE06 relaxation in our DFT code (230 atoms): 186 s on 16 vCPUs (AMD EPYC).", "HSE06 single point with a search for lower states in our DFT code (230 atoms): 371 s on 32 vCPUs (AMD EPYC).", "HSE06 relaxation of a reaction's end in our DFT code, 2 runs (231 atoms): 12 to 15 s each on one H200.", "HSE06 elastic band in our DFT code (231 atoms): 89 s on one H200.", "HSE06 single point with a search for lower states in our DFT code, 3 runs (231 atoms): 32 to 37 s each on one H200.", "HISS single point with a search for lower states in our DFT code, 3 runs (231 atoms): 45 to 48 s each on one H200.", "HISS single point with a search for lower states in our DFT code (230 atoms): 462 s on 32 vCPUs (AMD EPYC).", "r²SCAN displacements of hydrogen in our DFT code, 3 runs (231 atoms): 213 to 631 s each on 16 vCPUs (AMD EPYC, Intel Xeon)."]}